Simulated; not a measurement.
{"formula": "YFe2B6", "space_group": "Immm", "property": "relaxed structure and formation energy", "method": {"name": "r²SCAN", "program": "dft", "known_error": "On magnetic metals in our tests, it missed measured formation enthalpies by 0.08 eV per atom and volumes by 2% on average. Its competing phases and elements may have used any of our builds. Put on one zero, their energies agreed within 0.13 meV per atom in nine of ten, but about one magnetic run in fifty ended in another state."}, "notes": ["A learned potential took the relaxation's first steps, and DFT finished it. No distortion of lower symmetry was looked for, except any that an order of spins or orbitals brings, so the crystal may be unstable against one.", "The hull is built from a list of measured and predicted phases of these elements, in the same method. Most of those were relaxed by a learned potential and then loosely by DFT, which in a few left the potential's cell as it was.", "In our tests the cohesive energies of 22 transition metals missed by 0.4 eV per atom on average, and a compound carries its elements' errors in proportion.", "The states at the Fermi level are averaged over about 0.1 eV.", "A label such as B1 counts that element's sites, in the structure's order.", "The formation energy is relative to hcp Y (ferromagnetic in r²SCAN, unlike the real metal; the moments lower that metal by about 40 meV per Y atom), ferromagnetic bcc Fe and α-rhombohedral B.", "Our list of phases has no other structure of this formula, so none was compared.", "r²SCAN puts the magnetic metals Cr, Fe and Co too low in energy beside many of their compounds, so one that has been made can seem unstable, most of all where that element is among its competing phases. In our tests, the formation energies of CoSb, Co₂P, Zr₂Co, HfCo₂, FeGe, FeSi and Cr₃Si lay about 0.1 to 0.2 eV per atom above measured ones, but those of Pt's alloys with Cr or Fe (CrPt₃, FePt, FePt₃ and Fe₃Pt) lay about as far below.", "r²SCAN can give a metal moments that are too large, or that the real one lacks, and can choose the wrong order."], "caution": "Some of these results are doubtful; see the notes after them.", "structure": {"cell": {"a": 3.089, "b": 6.306, "c": 8.222}, "sites": [["Y", "2a", 0, 0, 0], ["Fe", "4j", 0.5, 0, 0.3429], ["B", "4h", 0, 0.1441, 0.5], ["B", "8l", 0, 0.2383, 0.3051]], "relaxed_in": "r²SCAN", "before_relaxation": {"source": "a calculated one from the Alexandria database", "space_group": "Immm", "cell": {"a": 3.143, "b": 6.158, "c": 8.217}, "sites": [["Y", "2a", 0, 0, 0], ["Fe", "4j", 0.5, 0, 0.3451], ["B", "4h", 0, 0.142, 0.5], ["B", "8l", 0, 0.2367, 0.3036]]}}, "values": {"formation_energy_eV_per_atom": -0.451, "energy_above_hull_meV_per_atom": 34, "cohesive_energy_eV_per_atom": 6.07, "band_gap_eV": 0.0, "states_at_fermi_level_per_eV_per_atom": 0.23, "unenhanced_sommerfeld_coefficient_mJ_per_K2_per_mol_of_atoms": 0.54, "density_g_per_cm3": 5.5, "volume_Å3_per_atom": 8.9, "magnetic_order": "antiferromagnetic", "kind_of_order_is_decided_in_this_method": true, "net_moment_μB_per_formula_unit": 0.0, "dimensions_of_bonding": 3, "is_polar": false, "nearest_neighbours_Å": {"B–B": 1.71, "Fe–B": 2.05, "Y–B": 2.72}, "neighbours": {"Y": "16 B (4 at 2.72, 8 at 2.77 and 4 at 2.92 Å), 2 Y at 3.09 Å and 4 Fe at 3.22 Å", "Fe": "10 B (2 at 2.05, 4 at 2.18 and 4 at 2.21 Å), 1 Fe at 2.58 Å and 2 Y at 3.22 Å [2 more Fe at 3.09 Å]", "B1": "3 B (2 at 1.71 and 1 at 1.82 Å), 4 Fe at 2.21 Å and 2 Y at 2.72 Å", "B2": "3 B (1 at 1.71 and 2 at 1.80 Å), 3 Fe (1 at 2.05 and 2 at 2.18 Å) and 3 Y (2 at 2.77 and 1 at 2.92 Å)"}, "lowest_mixture_of_other_formulas": [{"formula": "YB4", "space_group": "P4/mbm", "share_of_atoms": 0.556, "formation_energy_eV_per_atom": -0.66, "structure_is_from": "the Materials Project"}, {"formula": "FeB", "space_group": "Cmcm", "share_of_atoms": 0.444, "formation_energy_eV_per_atom": -0.265, "structure_is_from": "the Materials Project"}], "energy_above_that_mixture_meV_per_atom": 34}, "notes_on_the_results": {"notes": ["The relaxed crystal is itself among the listed phases, one from Alexandria.", "In its magnetic order, a distortion shifts atoms by up to 0.01 Å, which is averaged out in the structure that is given.", "It has no gap, as the valence and conduction bands overlap, by at least 0.36 eV."]}, "run_times": {"relaxation_and_ground_state": ["The learned potential PET-OMat, first guess at the structure, which DFT may not use (9 atoms): 11 s on 4 vCPUs (AMD EPYC).", "r²SCAN single point, 7 runs (9 atoms): from 6 s (135 k-points, spin-polarised) to 19 s (540 k-points, spin-polarised, light settings) on 4 vCPUs, summing to 87 s.", "r²SCAN single point, 15 runs (spin-polarised): from 9 s (18 atoms, 270 k-points, light settings) to 17 s (18 atoms, 576 k-points) on 16 vCPUs (AMD EPYC), summing to 3.2 min.", "r²SCAN relaxation, 9 runs: from 9 s (9 atoms, 576 k-points, 7 steps) to 32 s (18 atoms, 245 k-points, spin-polarised, 8 steps) on 16 vCPUs (AMD EPYC), summing to 3.0 min.", "r²SCAN single point with band energies, 3 runs (18 atoms, 576 k-points, spin-polarised): from 26 s (bands at 30 k-points) to 38 s (bands at 414 k-points) on 16 vCPUs (AMD EPYC), summing to 92 s.", "Together these used 2.2 vCPU-hours."]}}